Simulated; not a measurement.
{"formula": "K2NaScAs2", "space_group": "Ibam", "property": "refractive index and optical absorption", "method": {"name": "r²SCAN+rVV10 by independent particles, moved to HSE06's gap, without excitons, local fields, phonons or spin–orbit coupling", "program": "dft", "known_error": "In our tests on 54 crystals with direct gaps over 1.2 eV, it missed the refractive index measured below the gap by 3% on average, while Abbe numbers were about a quarter too high, and absorption near the edge was often only half the measured."}, "notes": ["The onsets share the error of HSE06's gap. In our tests on 150 semiconductors to which it gave 1 to 4 eV, HSE06 missed the measured gap by 0.3 eV on average, and was up to about 1 eV too narrow in ionic ones.", "Coordinates of k are in the reciprocal axes of the conventional cell.", "The remaining notes are on the crystal's structure and ground state.", "The gap in r²SCAN+rVV10 is typically 20 to 30% too narrow, by our tests."], "caution": "Some of these results are doubtful; see the notes after them.", "structure": {"cell": {"a": 6.841, "b": 14.99, "c": 6.766}, "sites": [["K", "8j", 0.2197, 0.18, 0], ["Na", "4a", 0, 0, 0.25], ["Sc", "4b", 0.5, 0, 0.25], ["As", "8j", 0.2139, 0.4032, 0]], "relaxed_in": "r²SCAN+rVV10", "starting_structure": "a guess, made by putting other elements into another crystal's structure, and relaxing or resizing it with learned potentials"}, "values": {"refractive_index_at_long_wavelengths": 2.41, "electronic_permittivity": 5.79, "refractive_index_at_589_nm": 2.77, "refractive_index_at_589_nm_by_polarisation": {"along a": 2.63, "along b": 2.64, "along c": 3.04}, "birefringence_at_long_wavelengths": 0.196, "birefringence_at_589_nm": 0.404, "abbe_number": null, "onset_of_direct_absorption_at_1_per_μm_eV": 2.38, "onset_above_band_gap_eV": 0.46, "onset_of_direct_absorption_at_10_per_μm_eV": 2.56, "direct_absorption_at_589_nm_per_μm": 0.29, "efficiency_of_an_ideal_solar_cell_0.5_μm_thick_by_direct_absorption_percent": 13.3}, "ground_state": {"method": "r²SCAN+rVV10", "program": "dft", "energy_above_hull_meV_per_atom": 0, "magnetic_order": "none"}, "notes_on_the_results": {"notes": ["Every transition is moved up by 0.42 eV, which makes the least direct gap 2.06 eV, as in HSE06. The band gap in HSE06 is 1.91 eV, and without phonons nothing is absorbed between the two.", "The transition across r²SCAN+rVV10's least direct gap, at the zone-boundary point k = (0.5, 0.5, 0), is forbidden or nearly so: its Kane energy 2|p|²/m is under 0.01 eV. The first transition at that point whose mean Kane energy is 1 eV or more lies 0.49 eV higher.", "Direct absorption that is under 1 per μm, but can still matter in a thick piece, begins at the least direct gap of 2.06 eV.", "Some polarisation reaches 1 per μm at 2.30 eV, and at 2.62 eV all of them do, a spread of 0.31 eV. By axis, it is first reached at 2.30 eV along a, 2.62 eV along b and 2.49 eV along c.", "Up to 9 eV, the mean ε₂, smoothed by 0.1 eV, has a peak of 9.5 at 4.2 eV.", "Light of 589 nm lies above the direct gap, so the index there is the real part of a complex one, which we haven't tested and which can change fast with the wavelength. The mean index rises by 0.7619 from 656 to 486 nm, for an Abbe number of 2.3, which doesn't count, since the crystal absorbs at or near those wavelengths.", "Sunlight (AM1.5G) offers 16.7 mA/cm² above the band gap of 1.91 eV, of which a film 500 nm thick on a mirror, with no reflection at its front, absorbs 9.1 by direct transitions. With only the radiative loss of a perfect absorber with that gap, a film's efficiency would be 13.3%."]}, "run_times": {"this_property": ["HSE06 single point with band energies (12 atoms, 32 k-points, bands at 2 k-points): 24 s on 16 vCPUs (Intel Xeon).", "r²SCAN+rVV10 single point with independent-particle optics (12 atoms, 48 k-points, 140 bands, k·p interpolation between the k-points): 44 s on 4 vCPUs (AMD EPYC).", "r²SCAN+rVV10 single point with independent-particle optics (12 atoms, 48 k-points, 1 k-point for the optics, 33 empty bands): 24 s on 4 vCPUs (AMD EPYC).", "Together these used 11 vCPU-minutes."]}}